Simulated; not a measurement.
{"formula": "MnO", "space_group": "R-3m", "property": "relaxed structure and ground state", "method": {"name": "PBE", "program": "VASP 6.6.1", "in_general": "The crystal is relaxed with density functional theory in VASP, a plane-wave PAW code, using PBE, a GGA functional, with spin. DFT starts from a learned potential's guess (PET-MAD or PET-OMat) where that lies near the starting structure, and from the starting structure too where the guess goes far. A few collinear magnetic orders are tried wherever a moment survives, and the relaxation keeps the starting symmetry unless such an order lowers it. All this is at 0 K, for perfectly ordered crystals, without zero-point energy, spin–orbit coupling, a Hubbard U or long-range dispersion forces. VASP gives the energies, forces and stresses, and our own optimiser moves the atoms and the cell, with the stress corrected for the finite cutoff."}, "values": {"volume_Å3_per_atom": 10.91, "density_g_per_cm3": 5.4, "formation_energy_eV_per_atom": -1.255, "band_gap_eV": 0.85, "least_direct_gap_eV": 1.42, "magnetic_order": "antiferromagnetic", "net_spin_moment_μB_per_formula_unit": 0.0, "largest_atomic_spin_moment_μB": 4.05}, "structure": {"cell": {"a": 3.185, "c": 7.454}, "sites": [["Mn", "3a", 0, 0, 0], ["O", "3b", 0, 0, 0.5]], "relaxed_in": "PBE", "starting_structure": "a measured one from the Crystallography Open Database", "before_relaxation": {"space_group": "Fm-3m", "cell": {"a": 4.446}, "sites": [["Mn", "4a", 0, 0, 0], ["O", "4b", 0.5, 0.5, 0.5]]}}, "measured": ["Measured at an unlisted temperature, in space group Fm-3m: a = 4.446 Å (Zhang, Physics and Chemistry of Minerals, 1999; COD 9006658). The relaxed volume is 0.7% smaller. The relaxed crystal is less symmetric than the measured one: its cell's shape differs by strains of up to 3.0%."], "notes_on_the_results": {"notes": ["Relaxed MnO: space group R-3m, 2 atoms in the primitive cell, 10.91 Å³ per atom, 5.40 g/cm³", "The crystal began in space group Fm-3m with 2 atoms in the primitive cell, and lost some of that symmetry.", "Neighbours: Mn has 6 O at 2.22 Å [MnO₆ octahedron]. O has 6 Mn at 2.22 Å. The shortest Mn–Mn distance is 3.09 Å.", "Formation energy: −1.255 eV per atom, from α-Mn (space group I-43m, taken as ferrimagnetic, unlike the real metal) and O₂ molecules.", "Magnetism: antiferromagnetic, with no net moment. Spins are opposed in all of the Mn–Mn pairs at 3.09 Å and in none at 3.18 Å. The spins form alternating (001) layers, 2.5 Å apart. In the usual cubic axes of the undistorted crystal, they are (111) layers. The pairs that O bridges at over 140° are Mn–O–Mn at 4.44 Å (180°), all opposed. The moments within atomic spheres, whose radii are about 0.4 of each atom's shortest bond and so grow with it, are Mn ±4.05 μB.", "This is the lowest state found from six collinear starts. On the structure relaxed from parallel spins, rougher runs with fewer k-points give the states these energies in meV per Mn, by the share of Mn–Mn pairs that are opposed: this order (half at 3.14 Å and all at 4.44 Å), −149; 2/3 at 3.14 Å and 1/3 at 4.44 Å, −121; 2/3 at 3.14 Å and none at 4.44 Å, −80; 1/3 at 3.14 Å and 1/3 at 4.44 Å, −70; parallel, 0. With each relaxed and with the full k-points, this state lies 164 meV per Mn below parallel spins. The list leaves out further states, from −64 up. In the list, the states at −121, −80, −70 and 0 are metals.", "Band gap (PBE): 0.85 eV, indirect. The least direct gap is 1.42 eV. That is in the zone of the magnetic cell, which is twice as large as the crystal's primitive cell and folds its bands."]}, "run_times": {"this_calculation": ["VASP, PBE single point, 11 runs (spin-polarised): from 8 s (2 atoms, 9×9×9 k-mesh, light settings) to 43 s (8 atoms, 216 k-points, light settings) on 16 vCPUs (AMD EPYC), summing to 4.3 min.", "The learned potential PET-OMat, finite-difference Hessian to precondition DFT's relaxation, 3 runs: from 8 s (2 atoms) to 12 s (4 atoms) on 4 vCPUs (AMD EPYC), summing to 32 s.", "VASP, PBE relaxation, 3 runs (spin-polarised): from 36 s (2 atoms, 17×17×17 k-mesh, 2 steps) to 45 s (2 atoms, 13×13×13 k-mesh, 5 steps) on 16 vCPUs (AMD EPYC), summing to 2.1 min.", "VASP, PBE single point with band energies (4 atoms, 500 k-points, bands at 341 k-points, spin-polarised): 55 s on 16 vCPUs (AMD EPYC).", "Together these used 2.0 vCPU-hours."]}}